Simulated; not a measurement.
{"formula": "LuCo3B2", "space_group": "P6/mmm", "property": "sound speeds, the Debye temperature, and rough estimates of the thermal conductivity", "method": {"name": "Christoffel's equation for sound, starting from the crystal as relaxed in PBE", "program": "dft", "run_in": "PBE", "by_quantity": ["Debye temperature, longitudinal speed of sound, transverse speed of sound: PBE, from the elastic constants"], "in_general": "The elastic constants, from strained cells in the ground state's own method, give the speeds and the Debye temperature. Cahill's model gives the conductivity of a glass, and Slack's formula a rough one for the crystal, with no scattering calculated and the anharmonicity guessed from Poisson's ratio. In our test on 51 measured crystals, with r²SCAN's elastic constants, Slack's was typically off by a factor of 2.6, either way. The ground state's own program gives the stresses. Our own scripts fit the elastic constants to them, and apply the published formulas."}, "structure": {"cell": {"a": 4.949, "c": 3.01}, "sites": [["Lu", "1a", 0, 0, 0], ["Co", "3g", 0.5, 0, 0.5], ["B", "2c", "1/3", "2/3", 0]], "relaxed_in": "PBE", "starting_structure": "a measured one from the Crystallography Open Database"}, "values": {"longitudinal_sound_speed_of_a_polycrystal_in_km/s": 6.34, "shear_sound_speed_of_a_polycrystal_in_km/s": 3.67, "Debye_mean_of_the_sound_speeds_in_km/s": 4.06, "highest_sound_speed_in_any_direction_in_km/s": 6.46, "lowest_sound_speed_in_any_direction_in_km/s": 3.27, "acoustic_impedance_of_a_polycrystal_in_MRayl": 61.6, "Debye_temperature_from_the_elastic_constants_in_K": 550, "least_lattice_thermal_conductivity_at_300_K_by_Cahill's_model_in_W/(m_K)": 1.29, "lattice_thermal_conductivity_at_300_K_by_Slack's_formula_in_W/(m_K)": null}, "notes_on_the_results": {"notes": ["Sound, from the elastic constants by the DFT code's PBE: in a polycrystal 6.34 km/s lengthwise and 3.67 in shear, from a bulk modulus of 216 GPa, a shear modulus of 130 GPa and a density of 9.71 g/cm³. Its acoustic impedance is 61.6 MRayl.", "The three waves' speeds in km/s are 6.37, 3.89 and 3.79 along a; 5.88, 3.79 and 3.79 along c. Over all directions they range from 3.27 to 6.46.", "Debye temperature: 550 K, from a mean speed of 4.06 km/s, which is over the single crystal's directions and weights the slowest waves most.", "Cahill's model gives 1.29 W/(m K) at 300 K for the conductivity that its lattice would have as a glass, which is roughly the least that it could have.", "In PBE it is a metal, whose electrons carry and scatter heat, so Slack's estimate is left out."]}, "run_times": {"this_calculation": ["PBE relaxation in a fixed cell for the elastic constants, 4 runs (6 atoms, 4,312 k-points): from 6 s (1 step) to 2.1 min (3 steps) on 16 vCPUs, summing to 2.8 min."]}}